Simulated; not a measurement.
{"formula": "Sr3Ga2P4", "space_group": "C2/c", "property": "point defect", "of": {"defect": "Nd on Sr's site", "site": ["Sr", "4e", 0, 0.1003, 0.25]}, "method": {"name": "HSE06 supercell at one k-point, with the atoms held where r²SCAN left them after a search in PBEsol, and corrected for its size, with the 4f electrons of Nd held in the core, as many as Nd³⁺ has", "program": "VASP 6.6.1, with our DFT code for the band gap and the permittivities, and pydefect 0.10.1 for the correction", "known_error": "This sort of defect wasn't checked systematically, but donors' levels deeper than 0.1 eV were 0.3 eV from measured ones on average, and anion vacancies' 0.5 eV; any level at which the 4f shell of Nd gains or loses an electron is missing, and so is any charge that needs one."}, "notes": ["Charges from +1 to −1 were calculated, in a supercell of 54 atoms whose images lie 10.2 Å apart. There, at one mean-value k-point, away from Γ, VASP relaxed eleven defect structures with PBEsol, and then, with r²SCAN, the best at each charge that the defect held. A relaxation stops, often at its first step in the second functional, once it is predicted to gain under 4 meV more in the first or 8 meV in the second, and that gain is counted. One that runs out of steps may have up to 50 meV left. The size correction (after Kumagai and Oba) uses a static permittivity of 14.8 to 18.5 by axis. Of two sites it is on the one that is lowest at a charge of +1, by 0.42 eV in PBEsol. Its other charges were started only there, and on another site its levels may differ.", "Only the nearest neighbours are listed, so longer bonds may be left out.", "The remaining notes are on the crystal's structure and ground state.", "The gap in r²SCAN is typically 20 to 30% too narrow, by our tests."], "caution": "Some of these results are doubtful; see the notes after them.", "values": {"host_band_gap_eV": 1.77, "stable_charges": [1, 0], "transition_levels": [{"charges": "+1/0", "above_valence_band_eV": 1.52, "below_conduction_band_eV": 0.26}]}, "structure": {"cell": {"a": 13.201, "b": 10.219, "c": 6.661, "beta": 90.41}, "sites": [["Sr", "4e", 0, 0.1003, 0.25], ["Sr", "8f", 0.1235, 0.3712, 0.5393], ["Ga", "8f", 0.2037, 0.1205, 0.9174], ["P", "8f", 0.1194, 0.3231, 0.0224], ["P", "8f", 0.1581, 0.0817, 0.5757]], "relaxed_in": "r²SCAN", "starting_structure": "a calculated one from the Materials Project"}, "ground_state": {"method": "r²SCAN", "program": "our DFT code", "energy_above_hull_meV_per_atom": 0, "magnetic_order": "none"}, "notes_on_the_results": {"notes": ["VASP then ran HSE06 on three of the defect's structures and on the perfect cell, with the atoms held. Those are the states that were stable in r²SCAN or might become so, and the hybrid hasn't tested any other charge. The valence-band top is the perfect cell's highest level, moved by r²SCAN's step from its k-point to the true top, and the gap of 1.8 eV is HSE06's by our DFT code.", "As the Fermi level rises through the gap, the defect's charge goes from +1 to 0. (+1/0) lies 1.52 eV above the valence-band top and 0.26 eV below the conduction-band bottom. No negative state was found to be stable in the gap (though the crossing (0/−1) lies only 0.07 eV inside the conduction band).", "Counting from the valence-band top, the study from r²SCAN's energies, in the same gap, has (+1/0) at 1.49 eV.", "At a charge of +1, it has 6 P at 2.93 to 3.10 Å and 2 Ga at 3.50 Å, where Sr had 6 P at 3.01 to 3.16 Å and 2 Ga at 3.50 Å. At a charge of 0, with one unpaired electron and 50% of the atoms' spin on one Nd, it has 6 P at 2.93 to 3.07 Å and 2 Ga at 3.49 Å, where Sr had 6 P at 3.01 to 3.16 Å and 2 Ga at 3.50 Å.", "The 4f electrons of Nd are held in the core, so any band edge, level or trapping that they would bring is left out. At a charge of −1 the extra electrons spread widely from each of the search's usual starting structures that settled in PBEsol, whose conduction band lies too low. So four distorted starting structures were relaxed again at a k-point where that band lies 0.17 eV higher. None gave a settled structure with those electrons localised in the gap. A DX centre isn't ruled out.", "The remaining notes are on the crystal's structure and ground state.", "Learned potentials relaxed some other structures of this formula and put them higher, and DFT didn't calculate them, so one may still be lower."]}, "run_times": {"this_property": ["Our DFT code, r²SCAN single point (18 atoms, 24 k-points): 11 s on 4 vCPUs (AMD EPYC).", "Our DFT code, HSE06 single point with band energies (18 atoms, 36 k-points, bands at 4 k-points): 2.8 min on 32 vCPUs (AMD EPYC).", "Our DFT code, r²SCAN single point with band energies (18 atoms, 50 k-points, bands at 4 k-points): 15 s on 4 vCPUs (AMD EPYC).", "Our DFT code, r²SCAN DFPT Γ-point phonons, permittivity and Born charges with their ground state (18 atoms, 32 k-points, further k-points of its own for the field's response): 2.4 min on 16 vCPUs (AMD EPYC).", "pydefect, finite-size charge corrections, 13 runs: 2 to 3 s each on 4 vCPUs (AMD EPYC), summing to 32 s.", "Its runs, timed or not, include those on the perfect crystal, and the semilocal search for the defect's structures."]}}